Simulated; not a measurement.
{"fragment": "SiCl4", "formula": "SiCl4", "covered_by": "Br*, 10 in the cell, or 6.5 a nm²", "face": "TaSi₂(10-12)", "about": "Part of a network of reactions for the thermal atomic layer deposition of TaSi2 on itself. The slab was cut from the crystal at rev-vdW-DF2's lattice (a = 4.800, c = 6.586 Å), and is 7.6 Å thick, with its lowest 52% of atoms held and Si outermost. In rev-vdW-DF2 it had the lowest surface energy of 24 endings of 6 low-index faces that aren't polar, each in its smallest cell, at chemical potentials midway between those of the film's equilibria with its two neighbouring solids. In rev-vdW-DF2's tests of this slab with Cl, CO and an adatom, a finer k-mesh than the energies' moved an energy of adsorption by up to 0.009 eV (0.6%), a wider cell (where the site was the same) by 0.01 eV (0.7%), and more held layers by 0.06 eV (3.8%), where the percentages are of those energies' mean size.", "method": "Plane-wave PAW DFT in our DFT code. rev-vdW-DF2 made the structures and vibrations, from starts that learned potentials proposed, and r²SCAN+rVV10, optB88-vdW and RPBE are single points on those structures. optB88-vdW is close kin to rev-vdW-DF2, so their agreement shows little. RPBE has no dispersion, so it binds large fragments too weakly, to the slab and to each other. A star marks what is adsorbed. Energies are electronic, with no zero-point energy unless they say so. PET-MAD ran with D3 dispersion. The slab is Ta27Si60, with its lowest 45 atoms held, in a cell of 1.53 nm² by 27.5 Å, with a dipole correction. Its k-mesh is 2×2 shifted for structures and 3×3 shifted for energies, which are extrapolated from a Gaussian smearing of 0.2 eV. Each energy had a search for lower electronic states. rev-vdW-DF2's also tested for a magnet, and the other methods have spin only where it found one. In a bond or a structure the slab's atoms are marked (s) and the layer's (l), and z is from the slab's highest atom under the layer alone. Atoms count as bonded within 1.22 times the sum of their covalent radii plus 0.1 Å, and hollows of different stacking aren't told apart. Wavenumbers are with the slab held still, so by the reduced mass the stretch of a bond to one of its atoms is too low, by up to about half where that atom is much the lighter. The layer is held still too, so the stretch of a heavy atom's bond to one of its light atoms can be several times too low. The layer's copies are spectators, and whatever the equation names is added to them. Every structure has that same count, which stay whole on the slab but are arranged anew, and its energy is taken against the layer alone, as its own search arranged it, which needn't be the lowest way. What is added can squeeze the spectators into the rest of a small cell, which can cost more than on a wide face at this coverage. Only a metal atom that is added, bare or in a complex, may bond to spectators, and not if one of its ligands is their like. Any other bond to one counts as another species, and so as another step. Whether such a layer would form, or last at a process's temperature, isn't tested here.", "the_layer_alone_in_rev-vdW-DF2": {"copies_by_their_bonds": {"Br to 1 Si and 1 Ta": 6, "Br to 1 Si": 4}}, "known_errors": ["Against 9 binding energies of H, O and small molecules on Ru, Rh and Ir, derived from measurements, the mean absolute error was 0.33 eV (29% of the mean size) in rev-vdW-DF2, 0.49 (43%) in r²SCAN+rVV10, 0.33 (29%) in optB88-vdW and 0.29 (25%) in RPBE. In rev-vdW-DF2, all of them were too strong. RPBE's error is mostly that of NH₃ and two alkanes, which it binds too weakly or not at all. In rev-vdW-DF2, 7 differences between them of over 0.2 eV (0.61 on average) were 25% off, and 100% had the right sign. So rev-vdW-DF2 missed our pass mark (0.2 eV and 25%, with differences under 50% off and 85% right in sign). Trends between faces are barely tested. No measured case had a halogen, a precursor or a large ligand, or was on Mo or a compound.", "That check is of clean faces. Among spectators only two values were checked, water's binding among O on Ru and CO's barrier to burning among O on Rh (with 0.44 of a layer, against the measured 0.5), and the mean absolute error was 0.18 eV (20% of the mean size) in rev-vdW-DF2, 0.33 (37%) in r²SCAN+rVV10, 0.18 (21%) in optB88-vdW and 0.27 (30%) in RPBE. These are too few for a pass.", "A lower arrangement may exist. A fragment that is no step's reactant has seldom had such a start.", "Of 161 random states and tops on covered faces, a search twice as long from another seed found one lower by over 0.1 eV for 29 (18%), by 1.12 eV at most, and only a higher one for 25. It found one for 1 of the 2 that had none.", "In 14 random cases with no spin in the narrower cells, VASP's r²SCAN+rVV10 gave the saddles' heights over their two ends within 0.008 eV of this program's on average (1.0% of their mean size), and 0.04 eV at worst."], "search": "The learned potential PET-MAD relaxed 112 starts, and then 64 changes to the lowest. The starts brought the free molecule down onto the layer or into a hole in it, or took its poses from the clean face, so a lower form may lie behind a barrier. Some were set aside, as one of the slab's atoms left its site (1 start). Another learned potential relaxed the lowest again. DFT relaxed 4 of the proposed structures.", "reaction": "SiCl4(g) → SiCl4*", "its_energy_eV": {"covered": {"rev-vdW-DF2": -0.35, "r²SCAN+rVV10": -0.39, "optB88-vdW": -0.49, "RPBE": 0.2, "range": "0.69 eV, 193% of their mean size (0.14 eV without RPBE)", "signs": "differ, but only by RPBE's"}, "clean": {"rev-vdW-DF2": -0.41, "r²SCAN+rVV10": -0.42, "optB88-vdW": -0.52, "RPBE": 0.22}}, "rise_from_the_clean_face_eV": {"rev-vdW-DF2": 0.06, "r²SCAN+rVV10": 0.03, "optB88-vdW": 0.03, "RPBE": -0.03, "range": "0.09 eV, of values near zero (0.03 eV without RPBE)", "signs": "too near zero to tell"}, "in_rev-vdW-DF2": {"bonded": "it lies clear of the slab", "bonded_on_the_clean_face": "no bond to the slab", "bonds_to_the_slab_Å": "none, and the nearest contact is 4.79 Å", "own_bonds_Å": {"Cl1–Si2": 2.03, "Si2–Cl3": 2.04, "Si2–Cl4": 2.03, "Si2–Cl5": 2.04}, "bader_charge_e": -0.01, "bader_charges_e": {"Cl1": -0.71, "Si2": 2.87, "Cl3": -0.72, "Cl4": -0.72, "Cl5": -0.72}, "work_function_eV": {"the_layer_alone": 5.16, "with_it": 5.11}, "wavenumbers_cm-1": "11 17 19 28 34 38 139 140 207 207 208 395 577 584 595", "to_the_nearest_spectators_Å": ["Cl4–Br(l) 3.72", "Cl4–Br(l) 3.79", "Cl3–Br(l) 3.81"], "structure_Å": "Cl1 0.00 0.00 7.11; Si2 -0.24 0.03 5.09; Cl3 1.16 1.26 4.25; Cl4 -2.10 0.71 4.62; Cl5 -0.01 -1.86 4.35; Br(l) -0.97 -0.01 1.15; Br(l) -5.03 1.11 2.24; Br(l) 1.97 3.36 1.17"}, "run_times": ["a search for a fragment's layers with the learned potential PET-MAD (109 atoms): 3,110 s on 16 vCPUs (AMD EPYC).", "anneals by molecular dynamics, and relaxations with a learned potential, and not DFT (97 atoms): 103 s on one shared H100.", "relaxations with a learned potential, and not DFT, 2 runs (97 to 102 atoms): 1 to 2 s each on one shared H100.", "rev-vdW-DF2 relaxation of a slab in our DFT code, 8 runs (97 to 102 atoms): 126 to 931 s each on 16 vCPUs (AMD EPYC, Intel Xeon).", "rev-vdW-DF2 single point on a slab in our DFT code, with a search for lower electronic states, 4 runs (97 to 102 atoms): 44 to 523 s each on 16 vCPUs (AMD EPYC, Intel Xeon).", "a search for a fragment's poses with the learned potential PET-MAD (92 atoms): 596 s on 16 vCPUs (AMD EPYC).", "a search for a fragment's poses among spectators with the learned potential PET-MAD (102 atoms): 1,043 s on 16 vCPUs (Intel Xeon).", "r²SCAN+rVV10 single point on a slab in our DFT code, with a search for lower electronic states, 2 runs (97 to 102 atoms): 391 to 731 s each on 16 vCPUs (Intel Xeon).", "optB88-vdW single point on a slab in our DFT code, with a search for lower electronic states, 2 runs (97 to 102 atoms): 82 to 105 s each on 16 vCPUs (AMD EPYC, Intel Xeon).", "RPBE single point on a slab in our DFT code, with a search for lower electronic states, 2 runs (97 to 102 atoms): 109 to 177 s each on 16 vCPUs (Intel Xeon).", "rev-vdW-DF2 force constants of an adsorbate by finite differences in our DFT code (102 atoms): 1,233 s on 16 vCPUs (Intel Xeon)."]}